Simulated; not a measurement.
{"formula": "Au5ZnAl2", "space_group": "C2/c", "property": "plasma frequency and Fermi velocity", "method": {"name": "r²SCAN", "program": "The DFT code and BoltzTraP2 26.3.1", "known_error": "In our tests on 28 metals, its plasma frequencies missed the measured ones by 13% in the median and were mostly too high, most of all in the magnets Fe and FeSn, at 1.7 and 2.6 times the measured."}, "notes": ["BoltzTraP2 interpolated the bands from 4942 irreducible k-points. The sums over the Fermi surface are at 300 K, without spin–orbit coupling. The plasma frequency is Drude's, unscreened. All electrons are taken to have one mean free path λ, which isn't calculated. Correlations that make electrons heavier are left out."], "values": {"plasma_frequency_eV": 5.08, "rms_fermi_velocity_1e5_m_per_s": 7.51, "resistivity_times_mean_free_path_1e-16_ohm_m2": 15.6, "lowest_plasma_frequency_eV": 4.74, "highest_plasma_frequency_eV": 5.63, "resistivity_times_mean_free_path_along_best_axis_1e-16_ohm_m2": 13.6, "resistivity_times_mean_free_path_along_worst_axis_1e-16_ohm_m2": 17.3}, "structure": {"cell": {"a": 12.598, "b": 5.18, "c": 8.817, "beta": 101}, "sites": [["Au", "4e", 0, 0.5675, 0.25], ["Au", "8f", 0.0718, 0.0592, 0.1321], ["Au", "8f", 0.2093, 0.4254, 0.6933], ["Zn", "4c", 0.25, 0.25, 0], ["Al", "8f", 0.1299, 0.2501, 0.4241]], "relaxed_in": "r²SCAN", "starting_structure": "a calculated one from the Alexandria database"}, "ground_state": {"method": "r²SCAN", "program": "dft", "energy_above_hull_meV_per_atom": 91, "magnetic_order": "none"}, "notes_on_the_results": {"notes": ["The plasma frequency is 5.63 eV at 9° from c, 4.82 along b and 4.74 at 9° from the normal to the bc plane, with a root mean square of 5.08. On their own k-mesh, these sums have 0.31 states per eV and atom at the Fermi level.", "The resistivity times λ is 13.6 × 10⁻¹⁶ Ω m² at 13° from c, 16.3 along b and 17.3 at 13° from the normal to the bc plane, with a harmonic mean of 15.6."]}, "run_times": {"this_property": ["r²SCAN single point with band energies, 17 runs (16 atoms, 192 k-points): from 16 s (bands at 85 k-points) to 97 s (bands at 706 k-points) on 16 vCPUs, summing to 16 min.", "BoltzTraP2, band interpolation and Boltzmann transport, 4 runs (16 atoms): from 6 s (6 bands, 85 irreducible k-points) to 20 s (7 bands, 1,640 irreducible k-points) on 4 vCPUs (AMD EPYC), summing to 44 s.", "BoltzTraP2, band interpolation and Boltzmann transport (16 atoms, 7 bands, 4,942 irreducible k-points): 58 s on 32 vCPUs (AMD EPYC).", "Together these used 5.0 vCPU-hours."]}}